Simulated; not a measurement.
{"material": "amorphous HfO₂ on monolayer MoS₂", "family": "amorphous insulators on monolayer channels", "design": {"channel": "MoS2", "host": "Hf", "guest": null, "share": 0.2, "nitrogen": 0}, "what": "one periodic stack of amorphous HfO₂ and monolayer MoS₂, with two interfaces", "formula": "Hf37Mo12H8O78S24", "method": "A stack is periodic, with one perfect trigonal prismatic sheet of 12 formula units between the two faces of a film of the insulator. The film was melted and quenched alone by the learned potential PET-MAD, with every mass set to 25 u, and four hydrogens on each face, which extra anions balance (two H₂O in an oxide). Restraints kept it within 21 Å, the anions apart, and each hydrogen on an anion near its face. That potential, with D3's dispersion, laid the sheet on the film and set the stack's height. Then r²SCAN+rVV10 relaxed its atoms for up to about eight steps at Γ, and r²SCAN at one other k-point lined up the sheet and the film's middle by the potentials at their atoms. The insulator's edges are medians over 6 cells of the glass alone, which PET-MAD quenched and r²SCAN relaxed. They are from PBE0 with 1/ε∞ of exact exchange, in one snapshot of PET-MAD's zero-point and 300 K vibrations. The sheet is cut from the 2H crystal, as r²SCAN+rVV10 relaxes that. Its edges are the free sheet's in HSE06, each moved as spin–orbit coupling moves r²SCAN's. The code is our DFT code, but for the crystal, the spin–orbit shifts and the glass's ε∞, which are VASP's.", "check_against_measurements": {"summary": "This method failed its check, against 20 barriers for holes by photoemission on MoS₂ and WS₂ of one or more layers. A change of insulator was 1.31 eV off (root mean square), where 0.5 was allowed and predicting no change gives 1.28. The values were 1.0 eV off, and the worst, one each of TiO₂ and ZnO, 2.5 eV. Three changes of channel on silica were 0.95 eV off, against 0.57. Six conduction edges by internal photoemission were from 0.4 eV too low to 1.4 eV too high. These figures are from before hydrogen was tethered to the anions in the melt. The channel's gap, which the barrier for electrons subtracts, is unchecked, as are the density, the permittivity and the bonds.", "properties": {}}, "caveats": ["The barriers rest on the dipoles of the film's faces, which the potential and the assumed amount of hydrogen set, and the standard errors leave that out. The potential feels no long-range field, and nothing keeps a film unpolarised. So a stack's barriers are for the film's middle, between faces whose own can differ by 2 eV. An insulator that is grown on a sheet may meet it quite differently, and its screening of the sheet's gap isn't included.", "A stack has a gap if r²SCAN gives it over 0.3 eV at its one k-point. The others are averaged in, and the mean is unsound if they are the majority.", "By our own rule, a cell is partly crystallised if its cations' strongest Bragg peak is over half a perfect crystal's. Glassy ones have 0.15 to 0.4 of it, and some lie between.", "The hybrid's gaps of these glasses can miss those of real films by about 2 eV either way. Silica's is 9.9 eV against a measured 8.9 (Afanas'ev and Stesmans, 2000).", "The quick quench leaves defects in some films, such as molecules of water, or silicon with under four anions."], "against_photoemission": "In this design's estimate for four sheets, against channels of more than one layer, the barrier for holes is 0.36 eV above the median of 2 series of measurements (whose values span 0.2 eV).", "this_stack": {"electron_barrier_ev": 2.422, "hole_barrier_ev": 1.723, "r2scan_gap_at_one_k_point_ev": 2.116}, "mean_of_all_stacks": {"electron_barrier_ev": 2.431, "hole_barrier_ev": 1.713, "percent_with_a_gap": 100.0}, "partly_crystallised": false, "strongest_bragg_peak_of_the_cations": 0.302, "closest_pair_across_without_hydrogen": {"atoms": "S–O", "angstrom": 2.97}, "hydrogens_on_no_anion": 0, "quench_ps": 13.8, "structure_from_learned_potential": {"lattice_angstrom": [[11.0, 0.0, 0.0], [-5.5, 9.526, 0.0], [0.0, 0.0, 23.611]], "sites_fractional": [["Mo", 0.1705, 0.6716, 0.0634], ["S", 0.8386, 0.3411, 0.998], ["S", 0.839, 0.3406, 0.1297], ["Mo", 0.3391, 0.0098, 0.0649], ["S", 0.0038, 0.6718, 0.9988], ["S", 0.0052, 0.6733, 0.1299], ["Mo", 0.1715, 0.1746, 0.064], ["S", 0.8386, 0.8401, 0.9976], ["S", 0.8372, 0.841, 0.1293], ["Mo", 0.3383, 0.5065, 0.0632], ["S", 0.0061, 0.1745, 0.9976], ["S", 0.0043, 0.1738, 0.1293], ["Mo", 0.5065, 0.8405, 0.0628], ["S", 0.1718, 0.5064, 0.9973], ["S", 0.172, 0.5064, 0.1292], ["Mo", 0.505, 0.341, 0.0639], ["S", 0.1717, 0.0079, 0.9992], ["S", 0.1711, 0.0082, 0.1303], ["Mo", 0.6713, 0.6733, 0.0634], ["S", 0.3382, 0.3397, 0.9977], ["S", 0.3381, 0.3412, 0.1296], ["Mo", 0.8389, 0.0075, 0.063], ["S", 0.5047, 0.673, 0.9971], ["S", 0.5049, 0.6738, 0.1288], ["Mo", 0.6721, 0.1744, 0.0638], ["S", 0.3381, 0.8442, 0.9992], ["S", 0.338, 0.8384, 0.128], ["Mo", 0.8373, 0.5063, 0.0643], ["S", 0.5058, 0.175, 0.9987], ["S", 0.5065, 0.1762, 0.1301], ["Mo", 0.0044, 0.8401, 0.0644], ["S", 0.6715, 0.5067, 0.9981], ["S", 0.6711, 0.5079, 0.1297], ["Mo", 0.0053, 0.3405, 0.0634], ["S", 0.6725, 0.0084, 0.9968], ["S", 0.6722, 0.0069, 0.1289], ["Hf", 0.688, 0.9515, 0.375], ["O", 0.3181, 0.7685, 0.6479], ["Hf", 0.3901, 0.6378, 0.6787], ["Hf", 0.3313, 0.3774, 0.4463], ["O", 0.6325, 0.3364, 0.7069], ["O", 0.1437, 0.7923, 0.7934], ["Hf", 0.2667, 0.0664, 0.5368], ["O", 0.2743, 0.9161, 0.3601], ["O", 0.696, 0.5527, 0.6063], ["O", 0.4953, 0.5943, 0.7501], ["Hf", 0.5642, 0.7426, 0.4865], ["O", 0.6044, 0.8226, 0.6851], ["Hf", 0.001, 0.084, 0.7883], ["Hf", 0.4679, 0.3897, 0.3299], ["O", 0.0347, 0.4834, 0.4421], ["Hf", 0.1493, 0.0203, 0.3867], ["O", 0.2774, 0.0344, 0.451], ["O", 0.8713, 0.1205, 0.5035], ["Hf", 0.8114, 0.7109, 0.3761], ["O", 0.9726, 0.6347, 0.5237], ["O", 0.5935, 0.9376, 0.4532], ["O", 0.1554, 0.0765, 0.6169], ["O", 0.3081, 0.4174, 0.3626], ["Hf", 0.9779, 0.2569, 0.4391], ["O", 0.761, 0.6106, 0.465], ["Hf", 0.7819, 0.5224, 0.6793], ["O", 0.1474, 0.5668, 0.5713], ["O", 0.172, 0.3894, 0.486], ["O", 0.4165, 0.1054, 0.6015], ["O", 0.5962, 0.8352, 0.8274], ["O", 0.7916, 0.9941, 0.7543], ["Hf", 0.0008, 0.3817, 0.6138], ["Hf", 0.7009, 0.1707, 0.5174], ["O", 0.0465, 0.8256, 0.8839], ["O", 0.4939, 0.5335, 0.503], ["Hf", 0.6923, 0.7734, 0.7638], ["O", 0.5479, 0.0595, 0.3703], ["Hf", 0.8435, 0.4737, 0.4669], ["Hf", 0.0408, 0.9322, 0.6781], ["O", 0.053, 0.994, 0.5209], ["O", 0.2934, 0.7394, 0.8878], ["O", 0.3577, 0.5123, 0.8508], ["O", 0.8707, 0.1323, 0.3762], ["Hf", 0.2216, 0.277, 0.6556], ["O", 0.8607, 0.5049, 0.8593], ["O", 0.1942, 0.2368, 0.8229], ["O", 0.309, 0.6832, 0.7513], ["O", 0.6525, 0.5616, 0.3338], ["O", 0.3825, 0.6191, 0.4329], ["O", 0.1321, 0.1819, 0.42], ["O", 0.9714, 0.8955, 0.768], ["O", 0.8716, 0.3383, 0.5509], ["O", 0.2999, 0.1534, 0.326], ["O", 0.4782, 0.0514, 0.5106], ["O", 0.653, 0.0351, 0.5919], ["O", 0.855, 0.5327, 0.7591], ["O", 0.708, 0.1703, 0.7599], ["Hf", 0.4083, 0.9487, 0.4347], ["O", 0.1855, 0.6211, 0.3258], ["O", 0.4173, 0.9801, 0.239], ["O", 0.4979, 0.6237, 0.6137], ["O", 0.5103, 0.8111, 0.3344], ["O", 0.4176, 0.3276, 0.6245], ["O", 0.21, 0.4516, 0.6681], ["O", 0.892, 0.5707, 0.387], ["O", 0.2623, 0.0295, 0.7143], ["O", 0.0715, 0.139, 0.7102], ["O", 0.3482, 0.2667, 0.5164], ["O", 0.6547, 0.3422, 0.5181], ["O", 0.4163, 0.7684, 0.5308], ["Hf", 0.7005, 0.0569, 0.8279], ["O", 0.8933, 0.1114, 0.8498], ["O", 0.6982, 0.7938, 0.4199], ["Hf", 0.2161, 0.591, 0.4906], ["Hf", 0.4397, 0.1862, 0.6795], ["Hf", 0.4252, 0.0693, 0.3102], ["O", 0.8608, 0.9597, 0.6409], ["Hf", 0.4042, 0.403, 0.7966], ["Hf", 0.7101, 0.3417, 0.8023], ["Hf", 0.9518, 0.0605, 0.5676], ["O", 0.9426, 0.5207, 0.6449], ["O", 0.7478, 0.8176, 0.5405], ["Hf", 0.9329, 0.6982, 0.8144], ["Hf", 0.0984, 0.7048, 0.3716], ["O", 0.2322, 0.8686, 0.5587], ["Hf", 0.2941, 0.8609, 0.728], ["O", 0.0815, 0.2563, 0.5906], ["O", 0.4141, 0.9331, 0.8029], ["O", 0.8665, 0.2298, 0.6634], ["O", 0.0168, 0.8199, 0.3349], ["O", 0.4784, 0.3481, 0.4085], ["Hf", 0.9074, 0.7742, 0.5099], ["Hf", 0.537, 0.4142, 0.5528], ["O", 0.5555, 0.2815, 0.2855], ["Hf", 0.3894, 0.6966, 0.8287], ["Hf", 0.0868, 0.7048, 0.6023], ["Hf", 0.3585, 0.6179, 0.3415], ["Hf", 0.7054, 0.0543, 0.6855], ["Hf", 0.2648, 0.893, 0.8621], ["O", 0.7794, 0.7061, 0.699], ["O", 0.545, 0.3569, 0.8201], ["Hf", 0.4384, 0.9281, 0.5892], ["O", 0.3503, 0.2991, 0.7239], ["O", 0.6815, 0.207, 0.8645], ["O", 0.9919, 0.8454, 0.434], ["O", 0.7531, 0.6935, 0.8231], ["O", 0.4233, 0.5358, 0.275], ["Hf", 0.7039, 0.7462, 0.6242], ["O", 0.4968, 0.0189, 0.6848], ["O", 0.2329, 0.7534, 0.4409], ["O", 0.9499, 0.7925, 0.6033], ["O", 0.0999, 0.7841, 0.6827], ["O", 0.349, 0.0889, 0.8866], ["O", 0.7868, 0.2683, 0.4445], ["O", 0.8018, 0.8734, 0.3268], ["H", 0.3813, 0.8851, 0.227], ["H", 0.4981, 0.6, 0.2506], ["H", 0.6559, 0.3316, 0.2818], ["H", 0.8649, 0.918, 0.2958], ["H", 0.4436, 0.1649, 0.8812], ["H", 0.1801, 0.2676, 0.8595], ["H", 0.0085, 0.8378, 0.9189], ["H", 0.8569, 0.486, 0.8992]]}, "structure_after_r2scan": {"lattice_angstrom": [[11.0, 0.0, 0.0], [-5.5, 9.526, 0.0], [0.0, 0.0, 23.611]], "sites_fractional": [["Mo", 0.2285, 0.5759, 0.0677], ["S", 0.8955, 0.2429, 0.0009], ["S", 0.8947, 0.2424, 0.1333], ["Mo", 0.3954, 0.9089, 0.0672], ["S", 0.0627, 0.5759, 0.0008], ["S", 0.0615, 0.5758, 0.1337], ["Mo", 0.2282, 0.0757, 0.0672], ["S", 0.893, 0.741, 0.0025], ["S", 0.8956, 0.7425, 0.1336], ["Mo", 0.3948, 0.4094, 0.0686], ["S", 0.0618, 0.076, 0.001], ["S", 0.0621, 0.076, 0.1336], ["Mo", 0.5623, 0.7423, 0.0684], ["S", 0.2291, 0.4096, 0.0016], ["S", 0.2271, 0.4089, 0.1341], ["Mo", 0.5615, 0.2418, 0.0672], ["S", 0.2287, 0.9092, 0.0011], ["S", 0.2279, 0.9083, 0.1329], ["Mo", 0.7272, 0.5747, 0.0681], ["S", 0.3953, 0.2446, 0.0022], ["S", 0.3947, 0.241, 0.1339], ["Mo", 0.8951, 0.9096, 0.0676], ["S", 0.5608, 0.5752, 0.002], ["S", 0.5619, 0.5756, 0.1348], ["Mo", 0.7284, 0.0758, 0.0669], ["S", 0.3969, 0.7414, 0.0022], ["S", 0.395, 0.7432, 0.1342], ["Mo", 0.8956, 0.4094, 0.0672], ["S", 0.5613, 0.0751, 0.0006], ["S", 0.5623, 0.0755, 0.1329], ["Mo", 0.0619, 0.7418, 0.0672], ["S", 0.7282, 0.4092, 0.0012], ["S", 0.7284, 0.4079, 0.1337], ["Mo", 0.0617, 0.2426, 0.0674], ["S", 0.7277, 0.9081, 0.0013], ["S", 0.7293, 0.9106, 0.1339], ["Hf", 0.6675, 0.9787, 0.3726], ["O", 0.2996, 0.7962, 0.6454], ["Hf", 0.3666, 0.662, 0.6757], ["Hf", 0.3097, 0.4072, 0.4451], ["O", 0.6168, 0.3676, 0.7029], ["O", 0.1384, 0.8198, 0.7928], ["Hf", 0.2409, 0.097, 0.5406], ["O", 0.257, 0.9496, 0.3607], ["O", 0.6721, 0.5785, 0.6054], ["O", 0.4759, 0.611, 0.746], ["Hf", 0.542, 0.7693, 0.485], ["O", 0.5804, 0.8417, 0.6836], ["Hf", 0.9775, 0.1055, 0.788], ["Hf", 0.4507, 0.4195, 0.3299], ["O", 0.0204, 0.5144, 0.4374], ["Hf", 0.1312, 0.0515, 0.3876], ["O", 0.2491, 0.0563, 0.4549], ["O", 0.8424, 0.1484, 0.4922], ["Hf", 0.7948, 0.7447, 0.3767], ["O", 0.9714, 0.676, 0.5208], ["O", 0.5668, 0.9583, 0.4489], ["O", 0.1664, 0.1017, 0.6295], ["O", 0.2881, 0.446, 0.3609], ["Hf", 0.9604, 0.2908, 0.4321], ["O", 0.748, 0.6445, 0.4674], ["Hf", 0.7679, 0.5532, 0.6756], ["O", 0.1343, 0.5986, 0.5706], ["O", 0.1507, 0.4187, 0.4861], ["O", 0.4132, 0.1468, 0.598], ["O", 0.5781, 0.8514, 0.8282], ["O", 0.7678, 0.0098, 0.7523], ["Hf", 0.9866, 0.4116, 0.6098], ["Hf", 0.6843, 0.2083, 0.5108], ["O", 0.0346, 0.8435, 0.8834], ["O", 0.4755, 0.5615, 0.5015], ["Hf", 0.6641, 0.7894, 0.7629], ["O", 0.5279, 0.093, 0.3702], ["Hf", 0.8337, 0.511, 0.4665], ["Hf", 0.0056, 0.9544, 0.6761], ["O", 0.0253, 0.0283, 0.5323], ["O", 0.2838, 0.7753, 0.8922], ["O", 0.3382, 0.5388, 0.848], ["O", 0.8487, 0.1619, 0.371], ["Hf", 0.1942, 0.2983, 0.6537], ["O", 0.8444, 0.53, 0.8548], ["O", 0.1715, 0.2593, 0.8223], ["O", 0.3002, 0.7131, 0.7505], ["O", 0.639, 0.5887, 0.3353], ["O", 0.3612, 0.6456, 0.4316], ["O", 0.112, 0.2144, 0.4185], ["O", 0.9699, 0.9272, 0.767], ["O", 0.8647, 0.3736, 0.5444], ["O", 0.2838, 0.1853, 0.3262], ["O", 0.4678, 0.0827, 0.5088], ["O", 0.6527, 0.061, 0.584], ["O", 0.8424, 0.563, 0.755], ["O", 0.6928, 0.1956, 0.7559], ["Hf", 0.3872, 0.9787, 0.4344], ["O", 0.1696, 0.6515, 0.3214], ["O", 0.3949, 0.9895, 0.2433], ["O", 0.4737, 0.6519, 0.6097], ["O", 0.4905, 0.8413, 0.3311], ["O", 0.3925, 0.3611, 0.6221], ["O", 0.1852, 0.4761, 0.664], ["O", 0.8826, 0.6123, 0.3884], ["O", 0.2954, 0.0773, 0.7309], ["O", 0.0419, 0.1619, 0.7092], ["O", 0.3278, 0.2936, 0.5146], ["O", 0.6429, 0.377, 0.5172], ["O", 0.3968, 0.799, 0.5287], ["Hf", 0.6692, 0.0766, 0.8239], ["O", 0.8632, 0.1295, 0.8472], ["O", 0.674, 0.8193, 0.418], ["Hf", 0.1955, 0.6203, 0.4888], ["Hf", 0.4214, 0.2197, 0.6771], ["Hf", 0.4082, 0.1007, 0.3098], ["O", 0.8341, 0.9845, 0.6402], ["Hf", 0.3815, 0.4246, 0.7942], ["Hf", 0.6941, 0.3694, 0.7973], ["Hf", 0.8891, 0.0804, 0.5619], ["O", 0.9317, 0.5531, 0.643], ["O", 0.7278, 0.848, 0.5401], ["Hf", 0.9253, 0.7271, 0.8106], ["Hf", 0.0861, 0.7375, 0.3678], ["O", 0.2226, 0.9055, 0.5593], ["Hf", 0.2892, 0.8952, 0.7271], ["O", 0.0447, 0.2625, 0.5908], ["O", 0.4123, 0.956, 0.8061], ["O", 0.8424, 0.2613, 0.6583], ["O", 0.002, 0.8576, 0.337], ["O", 0.4575, 0.3772, 0.4088], ["Hf", 0.8941, 0.8076, 0.5112], ["Hf", 0.5148, 0.4397, 0.5505], ["O", 0.5366, 0.3114, 0.2831], ["Hf", 0.3705, 0.7258, 0.8303], ["Hf", 0.0803, 0.7398, 0.6032], ["Hf", 0.3401, 0.6472, 0.3404], ["Hf", 0.6948, 0.0794, 0.6822], ["Hf", 0.2535, 0.9234, 0.8626], ["O", 0.7667, 0.7386, 0.6973], ["O", 0.5294, 0.3862, 0.8149], ["Hf", 0.4304, 0.9644, 0.5865], ["O", 0.3233, 0.3254, 0.7214], ["O", 0.6614, 0.2337, 0.8598], ["O", 0.9636, 0.8933, 0.4361], ["O", 0.7464, 0.7249, 0.8194], ["O", 0.4187, 0.5736, 0.2758], ["Hf", 0.6775, 0.7681, 0.6229], ["O", 0.4899, 0.0429, 0.677], ["O", 0.2142, 0.7821, 0.438], ["O", 0.9287, 0.8123, 0.6046], ["O", 0.0992, 0.8351, 0.682], ["O", 0.343, 0.1193, 0.8871], ["O", 0.7695, 0.3076, 0.4391], ["O", 0.78, 0.8995, 0.3242], ["H", 0.4083, 0.9099, 0.2461], ["H", 0.5045, 0.6438, 0.2584], ["H", 0.6369, 0.363, 0.278], ["H", 0.8542, 0.9533, 0.298], ["H", 0.4361, 0.1966, 0.8811], ["H", 0.1591, 0.292, 0.8587], ["H", 0.9913, 0.839, 0.9197], ["H", 0.8362, 0.5084, 0.8947]]}, "definitions": "The barrier for holes is the channel's valence edge less the insulator's, and that for electrons is the insulator's conduction edge less the channel's. By our own rule, the glass's valence edge passes over one filled level for every 20 anions, which in oxides usually puts it 0.2 to 0.7 eV under the highest, and with nitrogen can put it further. Its conduction edge passes over up to as many empty levels that are spread over fewer than ten atoms.", "run_times": ["r²SCAN and HSE06 on the channel in our DFT code, 2 runs (3 to 12 atoms): 8 to 30 s each on 16 vCPUs (AMD EPYC, Intel Xeon).", "melt, quench and vibrations of the glass with PET-MAD, 6 runs (99 atoms): 858 to 1,550 s each on 4 vCPUs (AMD EPYC, Intel Xeon).", "r²SCAN relaxation of the glass in our DFT code, 6 runs (99 atoms): 121 to 575 s each on 16 vCPUs (AMD EPYC, Intel Xeon).", "levels of the glass in our DFT code, once with HSE06 and twice with dielectric-dependent PBE0, 6 runs (99 atoms): 457 to 883 s each on 16 vCPUs (AMD EPYC, Intel Xeon).", "melt and quench of the film with PET-MAD, 16 runs (123 atoms): 1,897 to 2,821 s each on 4 vCPUs (AMD EPYC).", "relaxation of the sheet on the film with PET-MAD and D3, 16 runs (159 atoms): 453 to 829 s each on 4 vCPUs (AMD EPYC).", "r²SCAN+rVV10 relaxation of the stack in our DFT code, 16 runs (159 atoms): 71 to 207 s each on 16 vCPUs (AMD EPYC, Intel Xeon)."]}